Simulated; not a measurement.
{"film": "amorphous In–Zn oxide (In:Zn = 5:1)", "defect": "an oxygen vacancy", "method": "Plane-wave PAW DFT in VASP 6.6.1, with the potentials In_d, Ga_d_GW, Zn, O and H, at 450 eV, in a periodic amorphous cell of about 72 metal atoms, made self-consistent at the one k-point (¼, ¼, ¼). Each run begins with a rough one in PBEsol, which in a charged cell gives a BRMIX warning, as it starts from neutral atoms. Every run is a single point at a structure that r²SCAN relaxed in our DFT code, in a cell that a learned potential had quenched. A defect's structure is a minimum from a search about one site. It needn't be the lowest there, nor its charge the stable one. The cell has one defect for about 100 O, and a uniform background cancels any charge. Its O are matched to the perfect film's by the least movement, which also names any vacant site, and a distance from the defect is from the nearest of that site and its H. The O K edge is the absorption of X-rays by one O's 1s electron, in the dipole approximation, as the mean of three polarisations. The cell is made self-consistent, without spin, with a whole 1s electron or half of one taken from that O and from the cell, in the meta-GGA r²SCAN or LAK. With that density held, the empty levels are found at four special k-points. A line's energy is its level, plus the cost in total energy of the whole hole in the same functional, plus one constant for each method, which puts crystalline ZnO's highest peak at 537.6 eV, the median of seven published spectra, which span 1.1 eV. Lines are Gaussians, 1 eV wide at half height, and there are no vibrations or excitations of a second electron. Everything is for 528 to 548 eV. The edge is where the cross-section first reaches 0.25 Mb, the mean energy is weighted by it, and a peak is a maximum that stands out by 3% of the highest. An initial-state shift is the depth of r²SCAN's 1s level with no hole, less the mean in the perfect cell. For that, the levels of the half of the atoms that lie furthest from the defect are aligned with the perfect cell's. The O is the hydroxyl's, or at a vacancy the one within 4 Å whose level the vacancy changes most, up or down. It's compared with the O at the same site of the perfect film. A film's spectrum would be the mean over all its O. In, Ga and Zn count as bonded to O within 2.65, 2.35 and 2.5 Å, and to H within 2.45, 2.2 and 2.25, and H to O within 1.3.", "film's_making": "The film is modelled by 7 cubic, periodic and stoichiometric cells of 174 atoms, with no surface and no hydrogen of their own. A learned potential cooled each from a melt, at 30 K/ps from 1,900 to 700 K, at no pressure. Most compositions were cooled more slowly, but those like this one then tend to crystallise. 1 more of this film's cells was dropped for beginning to crystallise. r²SCAN relaxed the cells to zero pressure, though a cube keeps a shear stress of about 1 GPa, and aged them: it put a vacancy (neutral, and +2) or a proton at each O, or a hydride beside each metal atom, relaxed, undid that and relaxed again, and kept any form that was over 0.04 eV lower with no O–O or metal–metal bond. A wider search can still find lower ones. A sputtered or ALD film isn't made so, and its structure may differ.", "known_errors": "At three sites in r²SCAN with a whole hole, a 3×3×3 mesh in place of the four k-points changed the cross-section by 1% on average, and moved the edge and peaks by at most 0.1 eV, though a faint peak can come or go. No larger cell was tried, and no second code has repeated a spectrum.", "lab_check": "Six measured peaks of crystalline β-Ga₂O₃, In₂O₃ and Mg(OH)₂ were compared with our nearest ones. On the scale that we had fixed beforehand, from the highest peaks of ZnO and MgO, r²SCAN's with a whole hole were 1.0 eV off on average, or 30% of the peaks' spacing, which misses our bar of 15%. That matched different peaks of MgO, so after seeing the spectra we set the scale here on ZnO alone. On it the miss is 0.5 eV (15%) with a whole hole in either functional, which is no fresh test. Half a hole does as well on the oxides, but gives no separate first peak in the hydroxide. The heights weren't checked, and we found no measured spectrum of a film like these or of a defect.", "series": "O K edges: oxygen vacancies in amorphous In–Zn oxide (In:Zn = 5:1)", "cell": {"name": "cell 3, site 164", "atoms_with_no_defect": "In60 Zn12 O102", "side_Å": 13.24, "film's_density_g/cm³": 6.63}, "charge": "0", "metals_about_the_vacant_site_in_the_perfect_film": "In2Zn", "atoms_within_4_Å_of_the_defect_or_described_below,_by_their_numbers_in_this_cell,_xyz_in_Å": "the vacant site: 0.00 0.00 0.00; In 28: -0.66 -0.83 -0.64; In 38: -0.61 1.86 0.81; Zn 60: 1.75 0.32 -1.33; O 90: 1.04 -1.68 -1.72; O 110: -1.94 -1.92 0.66; O 78: 2.12 -1.05 1.64; O 171: -1.75 2.24 -0.96; O 74: -1.65 -0.43 -2.50; O 126: 0.69 1.65 2.47; O 145: 2.56 1.67 0.03; O 103: 0.87 1.56 -2.54; Zn 67: 2.23 -2.22 -0.06; In 24: -0.35 -2.67 2.08; In 33: 2.72 0.91 2.00; In 51: -1.19 1.69 -2.88; O 85: 3.39 -0.74 -0.93; O 135: 0.61 -3.52 0.43; O 101: -1.19 -1.04 3.23; O 157: 0.24 3.70 0.05; O 164: -2.55 2.15 1.77", "about_this_form": ["In r²SCAN this form's highest filled level lies 0.3 to 0.7 eV under the conduction edge. "], "O": "atom 90", "is": "the most changed O within 4 Å", "neighbours_(and_how_many_O_each_metal_has)": "Zn at 2.11 Å (5 O), Zn at 2.16 Å (4 O), In at 2.17 Å (5 O), In at 2.18 Å (3 O)", "from_the_defect_Å": 2.62, "in_the_perfect_film": "In at 2.08 Å (6 O), In at 2.09 Å (5 O), Zn at 2.15 Å (5 O), Zn at 2.36 Å (5 O)", "moved_from_there_Å": 0.26, "initial-state_shift_in_r²SCAN_eV": 0.09, "of_which_the_change_from_the_perfect_film_eV": 0.41, "absorption_in_the_perfect_film": {"cross-section_in_Mb_at_every_0.5_eV_from_528_eV": {"r²SCAN, whole hole": "0.00 0.00 0.00 0.01 0.03 0.08 0.17 0.32 0.54 0.77 0.86 0.80 0.83 0.89 0.83 0.78 0.73 0.73 0.75 0.67 0.55 0.48 0.45 0.46 0.46 0.46 0.45 0.40 0.35 0.32 0.33 0.35 0.36 0.39 0.41 0.41 0.42 0.41 0.39 0.37 0.38", "r²SCAN, half a hole": "0.00 0.00 0.01 0.03 0.07 0.13 0.22 0.35 0.56 0.79 0.85 0.83 0.91 0.93 0.93 0.92 0.91 0.95 0.95 0.82 0.70 0.65 0.63 0.62 0.60 0.57 0.51 0.45 0.41 0.39 0.41 0.42 0.43 0.45 0.46 0.47 0.47 0.44 0.41 0.41 0.44", "LAK, whole hole": "0.00 0.00 0.00 0.01 0.04 0.09 0.18 0.33 0.55 0.76 0.85 0.81 0.82 0.86 0.81 0.75 0.70 0.70 0.71 0.64 0.52 0.45 0.43 0.44 0.44 0.44 0.43 0.39 0.34 0.32 0.32 0.34 0.36 0.39 0.40 0.41 0.42 0.41 0.38 0.37 0.37"}, "peaks_in_eV_(and_Mb)": {"r²SCAN, whole hole": "532.9 (0.86), 534.5 (0.89), 536.9 (0.75), 546.2 (0.42)", "r²SCAN, half a hole": "536.7 (0.96), 545.7 (0.48)", "LAK, whole hole": "533.0 (0.85), 534.4 (0.86), 546.1 (0.42)"}, "edge_eV": {"r²SCAN, whole hole": 531.29, "r²SCAN, half a hole": 531.13, "LAK, whole hole": 531.25}, "mean_energy_eV": {"r²SCAN, whole hole": 538.28, "r²SCAN, half a hole": 538.33, "LAK, whole hole": 538.27}}, "absorption_with_the_defect": {"cross-section_in_Mb_at_every_0.5_eV_from_528_eV": {"r²SCAN, whole hole": "0.00 0.00 0.00 0.01 0.04 0.10 0.21 0.52 0.95 0.94 0.72 0.69 0.71 0.77 0.84 0.81 0.67 0.63 0.65 0.56 0.43 0.36 0.34 0.35 0.38 0.43 0.45 0.42 0.39 0.39 0.42 0.46 0.48 0.50 0.53 0.51 0.47 0.45 0.40 0.37 0.36", "r²SCAN, half a hole": "0.00 0.00 0.02 0.05 0.10 0.17 0.32 0.63 0.94 0.98 0.89 0.83 0.85 0.91 0.99 0.94 0.86 0.89 0.81 0.64 0.52 0.45 0.44 0.45 0.50 0.52 0.48 0.45 0.46 0.47 0.49 0.53 0.56 0.60 0.59 0.56 0.54 0.49 0.44 0.41 0.42", "LAK, whole hole": "0.00 0.00 0.00 0.02 0.05 0.11 0.24 0.59 0.99 0.89 0.70 0.68 0.70 0.75 0.82 0.77 0.63 0.60 0.62 0.52 0.40 0.34 0.33 0.34 0.37 0.42 0.44 0.41 0.38 0.39 0.41 0.45 0.48 0.50 0.52 0.50 0.47 0.44 0.39 0.36 0.36"}, "peaks_in_eV_(and_Mb)": {"r²SCAN, whole hole": "532.2 (1.01), 535.2 (0.85), 536.9 (0.66), 540.9 (0.45), 545.1 (0.53)", "r²SCAN, half a hole": "532.3 (0.99), 535.1 (1.00), 536.5 (0.89), 540.4 (0.52), 544.7 (0.60)", "LAK, whole hole": "532.1 (1.01), 535.1 (0.82), 540.9 (0.44), 545.0 (0.52)"}, "edge_eV": {"r²SCAN, whole hole": 531.09, "r²SCAN, half a hole": 530.83, "LAK, whole hole": 531.03}, "mean_energy_eV": {"r²SCAN, whole hole": 538.38, "r²SCAN, half a hole": 538.27, "LAK, whole hole": 538.33}}, "change_from_the_perfect_film_eV": {"edge": {"r²SCAN, whole hole": -0.2, "r²SCAN, half a hole": -0.3, "LAK, whole hole": -0.22}, "mean energy": {"r²SCAN, whole hole": 0.09, "r²SCAN, half a hole": -0.07, "LAK, whole hole": 0.07}}, "run_times": ["r²SCAN ground state, with core levels and field gradients, in VASP, 2 runs (173 to 174 atoms): 439 to 604 s each on 16 vCPUs (AMD EPYC, Intel Xeon).", "r²SCAN single point with a core hole, and its absorption at that density, in VASP, 2 runs (173 to 174 atoms): 1,335 to 1,602 s each on 16 vCPUs (AMD EPYC, Intel Xeon).", "r²SCAN single point with half a core hole, and its absorption at that density, in VASP, 2 runs (173 to 174 atoms): 1,467 to 2,357 s each on 16 vCPUs (AMD EPYC).", "LAK single point with a core hole, and its absorption at that density, in VASP, 2 runs (173 to 174 atoms): 1,912 to 1,973 s each on 16 vCPUs (AMD EPYC, Intel Xeon).", "LAK ground state, with core levels and field gradients, in VASP, 2 runs (173 to 174 atoms): 675 to 687 s each on 16 vCPUs (AMD EPYC, Intel Xeon)."]}